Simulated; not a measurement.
{"formula": "HgS", "space_group": "P3_221", "property": "core-level shift in X-ray photoemission", "of": {"line": "Hg 4f", "reference": "mercury, in space group 166"}, "method": {"name": "r²SCAN without spin–orbit coupling, with a core electron taken out of one atom in a supercell of 54 atoms, and the valence electrons relaxed (ΔSCF). Our own script subtracts the reference crystal's result", "program": "VASP 6.6.1, with our DFT code and pydefect 0.10.1 for a charged supercell's images", "known_error": "In our tests on 31 lines of mostly covalent crystals with a gap and no oxygen or halogen, it missed the measured shifts by 0.3 eV on average, usually too high, and by about 0.9 in diamond, AlN and ZnS, while in ionic oxides most shifts were about 1 eV too high."}, "notes": ["The hole leaves the supercell charged. The screening part includes a correction of +0.25 eV for its periodic images, with the electrons' permittivity of 7.1 to 8.8 that our DFT code gives in r²SCAN.", "Counted from the valence band's top, as the known error's measurements of such crystals are too, a shift tells as much of that top as of the atom's charge. Counted from the Fermi level, as most spectra are, the line would lie higher by up to that top's real distance from the conduction band. The top is r²SCAN's, whose error differs between kinds of state, so a small shift between two crystals with unlike tops may be the functional's.", "A positive shift is a higher binding energy than the reference's. The initial-state part is from the level's depth in the ground state, and the screening part is positive where the hole is screened less well than in the reference. Satellites, vibrations and surfaces are left out.", "The level's depth is from the crystal's own cell, and the screening part from two runs of the supercell with the same settings, with the hole and without. There the hole's atom is a species of its own, and the others may have softer PAW files.", "The reference was calculated at its measured structure.", "The remaining notes are on the crystal's structure and ground state.", "The gap in r²SCAN+rVV10 is typically 20 to 30% too narrow, by our tests."], "values": {"binding_energy_from_the_valence_band_top_eV": 99.62, "binding_energy_shift_eV": -0.28, "initial_state_part_eV": -0.98, "screening_part_eV": 0.7, "counted_from": "the valence band's top", "reference_counted_from": "the Fermi level"}, "structure": {"cell": {"a": 4.161, "c": 9.534}, "sites": [["Hg", "3a", 0.2768, 0, "2/3"], ["S", "3b", 0.5076, 0, "1/6"]], "relaxed_in": "r²SCAN+rVV10", "starting_structure": "a measured one from the Crystallography Open Database"}, "ground_state": {"method": "r²SCAN+rVV10", "program": "our DFT code", "energy_above_hull_meV_per_atom": 0, "magnetic_order": "none"}, "run_times": {"this_property": ["Our DFT code, r²SCAN DFPT permittivity and Born charges with their ground state (6 atoms, 144 k-points, 144-point k-mesh for the density and further k-points of its own for the field's response): 24 s on 4 vCPUs (AMD EPYC).", "pydefect, image-charge correction: 2 s on 4 vCPUs (AMD EPYC).", "Its runs, timed or not, include those on its reference."]}}